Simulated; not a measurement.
{"formula": "SrPtAl6", "space_group": "P4/mmm", "property": "relaxed structure and formation energy", "method": {"name": "r²SCAN", "program": "dft", "known_error": "On alloys and other crystals with few anions or none in our tests, it missed measured formation enthalpies by 0.05 eV per atom and volumes by 1.5% on average. Its competing phases and elements may have used any of our builds. Put on one zero, their energies agreed within 0.13 meV per atom in nine of ten, but about one magnetic run in fifty ended in another state."}, "notes": ["A learned potential took the relaxation's first steps, and DFT finished it. No distortion of lower symmetry was looked for, except any that an order of spins or orbitals brings, so the crystal may be unstable against one.", "The values with spin–orbit coupling rest on a further run, with no atom moved. All the others leave it out.", "The hull is built from a list of measured and predicted phases of these elements, in the same method. Most of those were relaxed by a learned potential and then loosely by DFT, which in a few left the potential's cell as it was.", "In our tests the cohesive energies of 22 transition metals missed by 0.4 eV per atom on average, and a compound carries its elements' errors in proportion.", "The states at the Fermi level are averaged over about 0.1 eV.", "A label such as Al1 counts that element's sites, in the structure's order.", "The formation energy is relative to fcc Sr (ferromagnetic in r²SCAN, unlike the real metal; the moments lower that metal by about 8 meV per Sr atom), fcc Pt and fcc Al.", "Our list of phases has no other structure of this formula, so none was compared."], "structure": {"cell": {"a": 4.33, "c": 8.522}, "sites": [["Sr", "1a", 0, 0, 0], ["Pt", "1b", 0, 0, 0.5], ["Al", "2h", 0.5, 0.5, 0.1517], ["Al", "4i", 0, 0.5, 0.3373]], "relaxed_in": "r²SCAN", "before_relaxation": {"source": "a calculated one from the Open Quantum Materials Database", "space_group": "P4/mmm", "cell": {"a": 4.35, "c": 8.533}, "sites": [["Sr", "1a", 0, 0, 0], ["Pt", "1b", 0, 0, 0.5], ["Al", "2h", 0.5, 0.5, 0.1511], ["Al", "4i", 0, 0.5, 0.3361]]}}, "values": {"formation_energy_eV_per_atom": -0.541, "energy_above_hull_meV_per_atom": 0, "cohesive_energy_eV_per_atom": 4.17, "band_gap_eV": 0.0, "states_at_fermi_level_per_eV_per_atom": 0.27, "unenhanced_sommerfeld_coefficient_mJ_per_K2_per_mol_of_atoms": 0.64, "density_g_per_cm3": 4.62, "volume_Å3_per_atom": 19.97, "magnetic_order": "none", "formation_energy_with_spin_orbit_eV_per_atom": -0.538, "band_gap_with_spin_orbit_eV": 0.0, "states_at_fermi_level_with_spin_orbit_per_eV_per_atom": 0.27, "dimensions_of_bonding": 3, "is_polar": false, "nearest_neighbours_Å": {"Pt–Al": 2.57, "Al–Al": 2.59, "Sr–Al": 3.32}, "neighbours": {"Sr": "16 Al (8 at 3.32 and 8 at 3.60 Å)", "Pt": "8 Al at 2.57 Å [cube]", "Al1": "5 Al (1 at 2.59 and 4 at 2.68 Å) and 4 Sr at 3.32 Å", "Al2": "2 Pt at 2.57 Å, 7 Al (2 at 2.68, 1 at 2.77 and 4 at 3.06 Å) and 2 Sr at 3.60 Å"}, "lowest_mixture_of_other_formulas": [{"formula": "SrPt3Al9", "space_group": "R32", "share_of_atoms": 0.542, "formation_energy_eV_per_atom": -0.792, "structure_is_by_analogy": true}, {"formula": "SrAl4", "space_group": "I4/mmm", "share_of_atoms": 0.417, "formation_energy_eV_per_atom": -0.26, "structure_is_from": "the Materials Project"}, {"formula": "Al", "share_of_atoms": 0.042}], "energy_above_that_mixture_meV_per_atom": -4}, "notes_on_the_results": {"notes": ["The relaxed crystal is itself among the listed phases, one from OQMD.", "No moments survive from a start with parallel spins."]}, "run_times": {"relaxation_and_ground_state": ["The learned potential PET-MAD, first guess at the structure, which DFT may not use (8 atoms): 12 s on 4 vCPUs (AMD EPYC).", "r²SCAN single point, 4 runs (8 atoms): from 6 s (512 k-points) to 11 s (64 k-points, spin-polarised) on 4 vCPUs (AMD EPYC), summing to 32 s.", "r²SCAN relaxation (8 atoms, 216 k-points, 6 steps): 10 s on 4 vCPUs (AMD EPYC).", "r²SCAN relaxation (8 atoms, 512 k-points, 4 steps): 8 s on 16 vCPUs (AMD EPYC).", "r²SCAN single point with band energies (8 atoms, 294 k-points, bands at 148 k-points): 10 s on 4 vCPUs (AMD EPYC).", "r²SCAN single point with density of states (8 atoms, 128 k-points, 1,024-point k-mesh for the density of states): 12 s on 4 vCPUs (AMD EPYC).", "r²SCAN+SOC single point with density of states (8 atoms, 128 k-points, 1,024-point k-mesh for the density of states): 12 s on 16 vCPUs (AMD EPYC).", "Together these used 10 vCPU-minutes."]}}